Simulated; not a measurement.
{"formula": "La5ZnGe2", "space_group": "I4/mcm", "property": "a calculation that gave no result", "of": {"calculation": "magnetocrystalline anisotropy", "settings": {"functional": "r2SCAN", "self-consistent": false}}, "method": {"name": "magnetocrystalline anisotropy, for the crystal as relaxed in r²SCAN", "program": "dft"}, "caution": "The crystal's structure or ground state is in some doubt; see the notes after the results.", "structure": {"cell": {"a": 8.116, "c": 14.261}, "sites": [["La", "4c", 0, 0, 0], ["La", "16l", 0.1774, 0.6774, 0.1466], ["Zn", "4a", 0, 0, 0.25], ["Ge", "8h", 0.3794, 0.8794, 0]], "relaxed_in": "r²SCAN", "starting_structure": "a calculated one from the Alexandria database"}, "ground_state": {"method": "r²SCAN", "program": "dft", "energy_above_hull_meV_per_atom": 70, "magnetic_order": "ferromagnetic", "kind_of_order_is_decided_in_this_method": false}, "notes_on_the_results": {"notes": ["The anisotropy is not settled, since the spins' response to spin–orbit coupling could not be solved.", "The remaining notes are on the crystal's structure and ground state.", "The magnetic order is undecided, since a rougher run with opposed spins, which are slight within the atomic spheres, ended near or below parallel spins and wasn't followed up. DFT often gives a metal weak moments that the real one lacks, so this one's may not be real."]}, "run_times": {"this_calculation": ["r²SCAN single point with force-theorem magnetic anisotropy, stopped by an error, 2 runs (16 atoms, 5×5×5 k-mesh, spin-polarised): 95 s to 3.9 min each on 16 vCPUs (AMD EPYC)."]}}